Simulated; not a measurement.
{"formula": "Ca12Co7FeO24", "space_group": "P2", "property": "effective masses", "method": {"name": "r²SCAN+U without spin–orbit coupling or phonons, as the bare bands' conductivity masses, averaged over each edge's carriers at 300 K", "program": "The DFT code and BoltzTraP2 26.3.1"}, "notes": ["A carrier's mass is the harmonic mean over directions.", "The distance to the next band is the least at one k-point, among the states within 0.1 eV of the edge.", "A density-of-states mass is that of one band with both spins which would hold as many carriers.", "The moments are held in their order, which a real crystal may have lost at 300 K. Another order, even of nearly the same energy, can halve or double a heavy mass.", "Values are capped at 50 mₑ. A heavier mass is only rough, and the interpolation's noise can make it far too light.", "The calculated cell is nearly 2 copies of a smaller one. That folds the bands, so the next band can be the same one, brought from another wavevector.", "These masses can depend strongly on the U, and with the same U two codes differed by a quarter in one of our tests. Real carriers in such a crystal may hop as small polarons, which are left out.", "The remaining notes are on the crystal's structure and ground state.", "In our tests on oxides, the gap in r²SCAN with a U missed measured ones by 0.5 eV on average, and was about as often too wide as too narrow.", "r²SCAN+U can choose the wrong magnetic order, or give one to a crystal that really has none."], "caution": "Some of these results are doubtful; see the notes after them.", "values": {"electron_mass_mₑ": 35, "electron_masses_by_direction_mₑ": {"along a": 15, "normal to the ab plane": "over 50", "along b": "over 50"}, "electron_density_of_states_mass_mₑ": 14, "effective_density_of_conduction_states_at_300_K_per_cm3": 1.3e+21, "distance_to_the_next_conduction_band_of_its_spin_eV": 0.0, "distance_to_the_conduction_bottom_of_the_other_spin_eV": 0.01, "hole_mass_mₑ": 4.1, "hole_masses_by_direction_mₑ": {"at 5° from [101]": 2.0, "at 23° from [10−1]": 6.5, "along b": 11}, "hole_density_of_states_mass_mₑ": 4.1, "effective_density_of_valence_states_at_300_K_per_cm3": 2.1e+20, "distance_to_the_next_valence_band_of_its_spin_eV": 0.03, "distance_to_the_valence_top_of_the_other_spin_eV": 0.05}, "structure": {"cell": {"a": 6.254, "b": 9.066, "c": 8.692, "beta": 93.52}, "sites": [["Ca", "1a", 0, 0, 0], ["Ca", "1b", 0, 0.5006, 0.5], ["Ca", "1c", 0.5, 0.7674, 0], ["Ca", "1d", 0.5, 0.2652, 0.5], ["Ca", "2e", 0.1295, 0.8167, 0.6866], ["Ca", "2e", 0.1312, 0.3162, 0.1881], ["Ca", "2e", 0.3685, 0.9505, 0.3123], ["Ca", "2e", 0.369, 0.4502, 0.8137], ["Co", "1a", 0, 0.6277, 0], ["Co", "1b", 0, 0.1279, 0.5], ["Co", "1c", 0.5, 0.1392, 0], ["Co", "2e", 0.25, 0.1338, 0.7501], ["Co", "2e", 0.249, 0.6341, 0.25], ["Fe", "1d", 0.5, 0.635, 0.5], ["O", "2e", 0.0406, 0.5685, 0.7725], ["O", "2e", 0.0404, 0.0694, 0.2718], ["O", "2e", 0.1591, 0.2975, 0.6248], ["O", "2e", 0.1588, 0.797, 0.1245], ["O", "2e", 0.2168, 0.2327, 0.9417], ["O", "2e", 0.2123, 0.7335, 0.4411], ["O", "2e", 0.2845, 0.5352, 0.0585], ["O", "2e", 0.2833, 0.0353, 0.5584], ["O", "2e", 0.343, 0.4697, 0.3752], ["O", "2e", 0.3411, 0.9702, 0.8753], ["O", "2e", 0.4597, 0.1981, 0.228], ["O", "2e", 0.4599, 0.6997, 0.7245]], "relaxed_in": "r²SCAN+U (U = 2.3 eV on Co and 2.5 eV on Fe)", "starting_structure": "a calculated one from the Materials Project"}, "ground_state": {"method": "r²SCAN+U", "program": "dft", "energy_above_hull_meV_per_atom": 21, "magnetic_order": "ferrimagnetic", "kind_of_order_is_decided_in_this_method": false}, "notes_on_the_results": {"notes": ["Electrons: 14.8 mₑ along a, 53 normal to the ab plane and 2300 along b, with a harmonic mean of 34.5. Their density-of-states mass, that of one band with both spins which would hold as many carriers as all their valleys do, is 13.6 mₑ. At the edge's own wavevector, the next band of its spin lies 0.03 eV higher. Among the states within 0.1 eV of the edge, that vertical distance falls to zero. The other spin's edge lies about 0.01 eV higher.", "The gap of these bands, 1.44 eV, is well under HSE06's, 2.59, but HSE06 can overstate the gaps of such compounds, so either may be the nearer.", "The remaining notes are on the crystal's structure and ground state.", "The magnetic order is undecided, since the lowest states are too close to rank with confidence.", "The gap depends on the order: in r²SCAN+U and on the same k-points, another state, with opposed spins and no net moment, has a gap that is 0.07 eV wider."], "on_the_method": {"known_error": "We have no test on magnets or on bands as narrow as its electrons' and holes', whose masses depend strongly on the functional and the U, and whose real carriers often hop as small polarons."}}, "run_times": {"this_property": ["r²SCAN+U single point with band energies, 7 runs (44 atoms, 72 k-points, spin-polarised): from 2.9 min (bands at 38 k-points) to 13 min (bands at 160 k-points) on 16 vCPUs (Intel Xeon), summing to 68 min.", "BoltzTraP2, band interpolation and Boltzmann transport (44 atoms, 26 bands, 335 irreducible k-points): 8 s on 4 vCPUs (AMD EPYC).", "Together these used 18 vCPU-hours."]}}